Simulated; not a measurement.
{"formula": "La4Ni3O10", "space_group": "Cmce", "property": "the elastic constants, and the bulk, shear and Young's moduli, in a hybrid", "method": {"name": "small strains in a hybrid, starting from the crystal as relaxed in B3LYP", "program": "dft", "run_in": "B3LYP", "in_general": "The crystal is strained slightly along each independent direction, in the hybrid that relaxed it and its own magnetic order. Each cell's atoms are relaxed on a coarse k-mesh, and r²SCAN's change of stress on a fine one corrects for that, except in a magnetic or correlated insulator, or where a strain nearly closes r²SCAN's gap. The moduli are Hill's means at 0 K. The DFT code relaxes the crystal and each strained cell's atoms, and gives the stresses. Our own scripts combine them and fit the constants."}, "values": {"bulk_modulus_in_GPa": null, "shear_modulus_in_GPa": null, "Young's_modulus_in_GPa": null}, "structure": {"cell": {"a": 5.461, "b": 28.259, "c": 5.579}, "sites": [["La", "8f", 0, 0.0685, 0.4952], ["La", "8f", 0, 0.1993, 0.4871], ["Ni", "4a", 0, 0, 0], ["Ni", "8f", 0, 0.1381, 0.9968], ["O", "8e", 0.25, 0.0126, 0.25], ["O", "8e", 0.25, 0.1311, 0.25], ["O", "8e", 0.25, 0.3523, 0.25], ["O", "8f", 0, 0.0653, 0.9256], ["O", "8f", 0, 0.2174, 0.0549]], "relaxed_in": "B3LYP", "starting_structure": "a measured one from the Crystallography Open Database"}, "notes_on_the_results": {"notes": ["There are no elastic constants in B3LYP. The strained cells are first relaxed in r²SCAN, from B3LYP's structure. There a strain of about 2% moves atoms by up to 0.31 Å, too far for the stresses to be taken as linear in it. So in that functional, and at that lattice, the crystal is very soft along that motion, or unstable. Atoms of the site O1 move furthest, one of them roughly along [10−1], under the strain ε₃ = +2%, ε₆ = −3% (x along a and y in the plane of a and b)."]}, "run_times": {"this_calculation": ["r²SCAN relaxation in a fixed cell for the elastic constants, 7 runs (34 atoms, 648 k-points, spin-polarised): from 35 min (8 steps) to 5.1 h (17 steps) on 16 vCPUs, summing to 14 h."]}}